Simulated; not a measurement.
{"formula": "C3H4N6O", "space_group": "P2_1/c", "property": "orbital make-up of the electronic states", "method": {"name": "r²SCAN+rVV10, with Löwdin's projections of the states", "program": "our DFT code", "known_error": "In our tests on 61 crystals, our DFT code and VASP agreed within 0.05 eV on a centre and 1 point on a share nine times in ten, but another choice of orbitals often changes a share by 10 to 60% of itself, and typically moves a centre by 0.1 eV, or by 0.3 for an early metal's d and 0.7 for a metal's p."}, "notes": ["Our DFT code projects the states on free atoms' orbitals, made orthogonal by Löwdin's method, and our own script averages over energy, so counts and shares are approximate.", "A shell's centre is the mean energy of the middle 80% of its filled states, over all its element's atoms, and its marks are the means around their 10% and 90% points. Its count includes its share of the bonds, so a formally empty shell has one too.", "Energies are from the valence-band top, and states are counted down to −12 eV. A shell may have gaps between its marks, so its centre is a mean and needn't be a level. Weight in a distant band can pull a mark far out, and the centre too.", "The shares of the highest filled and the lowest empty state are means over any states that are degenerate with them. Those within 0.3 eV can differ, since a flatter band nearby can outweigh that state.", "The rest of the states lies in shells that aren't named, such as most elements' outer s, or in no orbital, as between the atoms.", "The remaining notes are on the crystal's structure and ground state.", "In a crystal of molecules, the gap in r²SCAN+rVV10 was typically 35 to 45% narrower than by G₀W₀ in our tests."], "caution": "Some of these results are doubtful; see the notes after them.", "structure": {"cell": {"a": 5.944, "b": 7.892, "c": 11.443, "beta": 98.67}, "sites": [["C", "4e", 0.0304, 0.1366, 0.3909], ["C", "4e", 0.2732, 0.6849, 0.5813], ["C", "4e", 0.3328, 0.7187, 0.2001], ["H", "4e", 0.2677, 0.5483, 0.5928], ["H", "4e", 0.3614, 0.6976, 0.7767], ["H", "4e", 0.3874, 0.7174, 0.5187], ["H", "4e", 0.4797, 0.6358, 0.2005], ["O", "4e", 0.2855, 0.0286, 0.8569], ["N", "4e", 0.0455, 0.7502, 0.039], ["N", "4e", 0.1091, 0.2329, 0.0577], ["N", "4e", 0.1157, 0.014, 0.782], ["N", "4e", 0.13, 0.6112, 0.207], ["N", "4e", 0.2308, 0.0787, 0.438], ["N", "4e", 0.2741, 0.1648, 0.5429]], "relaxed_in": "r²SCAN+rVV10", "starting_structure": "a measured one from the Crystallography Open Database"}, "values": {"filled_shells": {"C 2p": {"electrons_per_atom": 2.6, "centre_eV": -5.69, "lower_mark_eV": -9.9, "upper_mark_eV": -2.4}, "H 1s": {"electrons_per_atom": 0.7, "centre_eV": -5.51, "lower_mark_eV": -10.3, "upper_mark_eV": -2.1}, "O 2p": {"electrons_per_atom": 4.4, "centre_eV": -3.55, "lower_mark_eV": -7.8, "upper_mark_eV": 0.0}, "N 2p": {"electrons_per_atom": 3.0, "centre_eV": -4.75, "lower_mark_eV": -10.1, "upper_mark_eV": -1.1}}, "shares_within_0.3_eV_of_the_valence_band_top_percent": {"O 2p": 58, "N 2p": 24, "C 2p": 4, "H 1s": 1, "the rest": 13}, "shares_within_0.3_eV_of_the_conduction_band_bottom_percent": {"N 2p": 65, "O 2p": 27, "C 2p": 3, "H 1s": 2, "the rest": 3}, "shares_of_the_highest_filled_state_percent": {"O 2p": 59, "N 2p": 23, "C 2p": 4, "H 1s": 1, "the rest": 13}, "shares_of_the_lowest_empty_state_percent": {"N 2p": 62, "O 2p": 28, "C 2p": 4, "H 1s": 2, "the rest": 3}}, "ground_state": {"method": "r²SCAN+rVV10", "program": "our DFT code", "energy_above_hull_meV_per_atom": 495, "magnetic_order": "none"}, "notes_on_the_results": {"notes": ["What a shell has below the lowest energy that is counted, as in the 2s bands of N, O and F, is left out, so its count can be short. That limit may run through a band here, so the marks and centres of H 1s and N 2p may depend on it.", "The remaining notes are on the crystal's structure and ground state.", "Its volume ends 6% smaller than in the measured structure from which it began. The calculation leaves out thermal and zero-point expansion."]}, "run_times": {"this_property": ["Our DFT code, r²SCAN+rVV10 single point with density of states (56 atoms, 60 k-points, 350-point k-mesh for the density of states): 2.0 min on 16 vCPUs (Intel Xeon)."]}}